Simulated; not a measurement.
{"formula": "Sc3Ni8Pd", "space_group": "R3m", "property": "relaxed structure and formation energy", "method": {"name": "r²SCAN", "program": "dft", "known_error": "On magnetic metals in our tests, it missed measured formation enthalpies by 0.08 eV per atom and volumes by 2% on average. Its competing phases and elements may have used any of our builds. Put on one zero, their energies agreed within 0.13 meV per atom in nine of ten, but about one magnetic run in fifty ended in another state."}, "notes": ["A learned potential took the relaxation's first steps, and DFT finished it. No distortion of lower symmetry was looked for, except any that an order of spins or orbitals brings, so the crystal may be unstable against one.", "The hull is built from a list of measured and predicted phases of these elements, in the same method. Most of those were relaxed by a learned potential and then loosely by DFT, which in a few left the potential's cell as it was.", "In our tests the cohesive energies of 22 transition metals missed by 0.4 eV per atom on average, and a compound carries its elements' errors in proportion.", "The states at the Fermi level are averaged over about 0.1 eV.", "A label such as Sc1 counts that element's sites, in the structure's order.", "The formation energy is relative to hcp Sc (ferromagnetic in r²SCAN, unlike the real metal; the moments lower that metal by about 40 meV per Sc atom), ferromagnetic fcc Ni and fcc Pd (ferromagnetic in r²SCAN, unlike the real metal; the moments lower that metal by about 10 meV per Pd atom).", "Our list of phases has no other structure of this formula, so none was compared."], "caution": "Some of these results are doubtful; see the notes after them.", "structure": {"cell": {"a": 4.794, "c": 23.559}, "sites": [["Sc", "3a", 0, 0, 0], ["Sc", "3a", 0, 0, 0.131], ["Sc", "3a", 0, 0, 0.5167], ["Ni", "3a", 0, 0, 0.3198], ["Ni", "3a", 0, 0, 0.8195], ["Ni", "9b", 0.1667, 0.8333, 0.4033], ["Ni", "9b", 0.1684, 0.8316, 0.9023], ["Pd", "3a", 0, 0, 0.6358]], "relaxed_in": "r²SCAN", "before_relaxation": {"source": "a calculated one from the Alexandria database", "space_group": "R3m", "cell": {"a": 4.844, "c": 23.756}, "sites": [["Sc", "3a", 0, 0, 0], ["Sc", "3a", 0, 0, 0.1307], ["Sc", "3a", 0, 0, 0.5166], ["Ni", "3a", 0, 0, 0.32], ["Ni", "3a", 0, 0, 0.8195], ["Ni", "9b", 0.1664, 0.8336, 0.4035], ["Ni", "9b", 0.1682, 0.8318, 0.9021], ["Pd", "3a", 0, 0, 0.6357]]}}, "values": {"formation_energy_eV_per_atom": -0.452, "energy_above_hull_meV_per_atom": 1, "cohesive_energy_eV_per_atom": 4.9, "band_gap_eV": 0.0, "states_at_fermi_level_per_eV_per_atom": 0.84, "unenhanced_sommerfeld_coefficient_mJ_per_K2_per_mol_of_atoms": 1.97, "density_g_per_cm3": 7.55, "volume_Å3_per_atom": 13.03, "magnetic_order": "ferromagnetic", "kind_of_order_is_decided_in_this_method": false, "net_moment_μB_per_formula_unit": 1.71, "dimensions_of_bonding": 3, "is_polar": true, "nearest_neighbours_Å": {"Ni–Ni": 2.37, "Sc–Ni": 2.69, "Ni–Pd": 2.75}, "neighbours": {"Sc1": "12 Ni (3 at 2.69, 3 at 2.79 and 6 at 2.91 Å), 3 Pd at 2.86 Å and 1 Sc at 3.09 Å", "Sc2": "12 Ni (6 at 2.80 and 6 at 2.82 Å) and 4 Sc (3 at 3.03 and 1 at 3.09 Å)", "Sc3": "12 Ni (6 at 2.69, 3 at 2.86 and 3 at 3.01 Å), 1 Pd at 2.81 Å and 3 Sc at 3.03 Å", "Ni1": "6 Ni (3 at 2.40 and 3 at 2.41 Å), 3 Sc at 2.79 Å and 3 Pd at 2.80 Å [icosahedron]", "Ni2": "6 Ni (3 at 2.39 and 3 at 2.40 Å) and 6 Sc (3 at 2.82 and 3 at 2.86 Å) [icosahedron]", "Ni3": "6 Ni (1 at 2.39 and 5 at 2.40 Å), 1 Pd at 2.75 Å and 5 Sc (2 at 2.80, 2 at 2.91 and 1 at 3.01 Å) [icosahedron]", "Ni4": "6 Ni at 2.37 to 2.42 Å, 4 Sc (3 at 2.69 and 1 at 2.82 Å) and 2 Pd at 2.87 Å [icosahedron]", "Pd": "12 Ni (3 at 2.75, 3 at 2.80 and 6 at 2.87 Å) and 4 Sc (1 at 2.81 and 3 at 2.86 Å)"}, "lowest_mixture_of_other_formulas": [{"formula": "ScNi3", "space_group": "R-3m", "share_of_atoms": 0.8, "formation_energy_eV_per_atom": -0.401, "structure_is_by_analogy": true}, {"formula": "Sc2Pd5", "space_group": "Pnma", "share_of_atoms": 0.117, "formation_energy_eV_per_atom": -0.899, "structure_is_by_analogy": true}, {"formula": "ScNi4", "space_group": "C2/m", "share_of_atoms": 0.083, "formation_energy_eV_per_atom": -0.329, "structure_is_by_analogy": true}], "energy_above_that_mixture_meV_per_atom": 1}, "notes_on_the_results": {"notes": ["The relaxed crystal is itself among the listed phases, one from Alexandria.", "The magnetic order is undecided, since the lowest states are too close to rank with confidence. DFT often gives a metal weak moments that the real one lacks, so this one's may not be real."]}, "run_times": {"relaxation_and_ground_state": ["The learned potential PET-OMat, first guess at the structure, which DFT may not use (12 atoms): 10 s on 4 vCPUs (AMD EPYC).", "r²SCAN single point, 11 runs (12 atoms): from 19 s (256 k-points, light settings) to 48 s (784 k-points) on 4 vCPUs (AMD EPYC), summing to 7.0 min.", "r²SCAN single point, 2 runs (12 atoms, spin-polarised): 22 s (256 k-points, light settings) and 26 s (784 k-points) on 16 vCPUs (AMD EPYC).", "r²SCAN relaxation (12 atoms, 256 k-points, spin-polarised, 5 steps): 32 s on 16 vCPUs (AMD EPYC).", "r²SCAN single point with band energies (12 atoms, 784 k-points, bands at 154 k-points, spin-polarised): 44 s on 16 vCPUs (AMD EPYC).", "Together these used 62 vCPU-minutes."]}}